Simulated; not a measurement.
{"formula": "K3AgMo2O8", "space_group": "P-3m1", "property": "band gap", "method": {"name": "HSE06, without phonons or spin–orbit coupling, but for the values that name the coupling", "program": "dft"}, "notes": ["HSE06's band edges were sought on its k-mesh, at points where the ground state's bands lie at or near their edges, and where its own levels pointed to a narrower gap. So a place that symmetry doesn't fix is usually taken from those bands, and is only rough.", "Coordinates of k are in the reciprocal axes of the conventional cell."], "values": {"band_gap_eV": 4.82, "gap_type": "indirect", "valence_top_at": "A", "conduction_bottom_at": "near k = (0, 0.41, 0.36)", "least_direct_gap_eV": 4.87, "least_direct_gap_at": "near k = (0, 0.41, 0.36)", "band_gap_with_spin_orbit_eV": 4.73}, "structure": {"cell": {"a": 6.003, "c": 7.698}, "sites": [["K", "1a", 0, 0, 0], ["K", "2d", "1/3", "2/3", 0.3512], ["Ag", "1b", 0, 0, 0.5], ["Mo", "2d", "1/3", "2/3", 0.7938], ["O", "2d", "1/3", "2/3", 0.0218], ["O", "6i", 0.1747, 0.8253, 0.7087]], "relaxed_in": "r²SCAN", "starting_structure": "a calculated one from the Alexandria database"}, "ground_state": {"method": "r²SCAN", "program": "dft", "energy_above_hull_meV_per_atom": 14, "band_gap_eV": 3.57, "magnetic_order": "none"}, "notes_on_the_results": {"notes": ["The gap with spin–orbit coupling is HSE06's, less the 0.09 eV that the coupling takes from the gap in r²SCAN on this structure."], "on_the_method": {"known_error": "In our tests on 35 oxides of early transition metals to which it gave over 4 eV, HSE06's gap was always wider than the measured one, mostly an edge of absorption, by 1.0 eV on average."}}, "run_times": {"this_property": ["HSE06 single point with band energies (14 atoms, 18 k-points, bands at 3 k-points): 18 s on 16 vCPUs (Intel Xeon).", "r²SCAN+SOC single point with band energies (14 atoms, 36 k-points, with a search for the band edges over many further k-points): 12 s on 16 vCPUs (Intel Xeon).", "Together these used 8.0 vCPU-minutes.", "Of these, the runs added for a study of the band edges with spin–orbit coupling (methods run: r²SCAN+SOC) used 3.2 vCPU-minutes.", "A calculation may also rest on runs that weren't added for it."]}}